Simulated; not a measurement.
{"formula": "Sb2O3", "space_group": "Pccn", "property": "electronic permittivity and Born charges", "method": {"name": "HSE06 perturbation theory, with the ions held, on the structure from r²SCAN", "program": "dft", "known_error": "In our tests of HSE06 on 19 crystals without moments, the electronic permittivity was typically 2% from the measured one, and at worst 35% too low."}, "notes": ["Those differ slightly, which adds to the error of any difference between the runs, and can by itself fail a check.", "The indices and the reflectance, at normal incidence, hold well below the gap and above the vibrations, and the polarisability is by Clausius and Mossotti's relation. A single permittivity is a mean over directions, and the single index and the reflectance follow from the mean electronic permittivity. The principal indices are listed lowest first, and the birefringence is their spread.", "Tensors have x along a and y in the plane of a and b, and a Born tensor is that of the atom at its site's listed position, with a row for each direction of the field. An element's sites are numbered in the structure's order.", "The structure's stability wasn't tested in HSE06.", "The values leave out spin–orbit coupling.", "The remaining notes are on the crystal's structure and ground state.", "The gap in r²SCAN is typically 20 to 30% too narrow, by our tests."], "caution": "Some of these results are doubtful; see the notes after them.", "values": {"electronic_permittivity": 4.57, "refractive_index": 2.14, "principal_refractive_indices": [2.021, 2.184, 2.203], "birefringence": 0.182, "reflectance_below_the_gap": 0.131, "electronic_polarisability_Å3_per_formula_unit": 11.1, "electronic_permittivity_tensor": [[4.08, 0, 0], [0, 4.85, 0], [0, 0, 4.77]], "born_charges_e": [{"site": "Sb", "mean": 3.69, "tensor": [[3.0, 0.73, 0.07], [0.89, 4.28, -0.06], [0.4, -0.03, 3.8]]}, {"site": "O1", "mean": -2.6, "tensor": [[-1.86, 0.75, 0], [1.34, -3.61, 0], [0, 0, -2.32]]}, {"site": "O2", "mean": -2.4, "tensor": [[-2.07, -0.76, 0.63], [-0.76, -2.48, -0.24], [1.46, -0.05, -2.64]]}]}, "measured": ["The measured refractive index is 2.18, for visible light polarised along a (quoted by the Handbook of Mineralogy). In this crystal's measurements the axes have been renamed where needed, so that they should be the calculated cell's. The papers may name them otherwise.", "The measured refractive index is 2.35, for visible light polarised along b (quoted by the Handbook of Mineralogy). In this crystal's measurements the axes have been renamed where needed, so that they should be the calculated cell's. The papers may name them otherwise.", "An index that is measured with visible or near-infrared light lies above its long-wavelength limit, and the more so the nearer the light is to the gap.", "Measured: refractive index 2.35 (orthorhombic, at 589 nm).", "Measured: refractive index 2.35 (valentinite, at 589 nm, anisotropic crystal).", "Measured: size of the birefringence 0.17 (valentinite, single crystal)."], "structure": {"cell": {"a": 5.029, "b": 12.519, "c": 5.438}, "sites": [["Sb", "8e", 0.0465, 0.1274, 0.1786], ["O", "4c", 0.25, 0.25, 0.5247], ["O", "8e", 0.152, 0.0592, 0.8567]], "relaxed_in": "r²SCAN", "starting_structure": "a measured one from the Crystallography Open Database"}, "ground_state": {"method": "r²SCAN", "program": "dft", "energy_above_hull_meV_per_atom": 0, "magnetic_order": "none"}, "notes_on_the_results": {"notes": ["The field's k-mesh was a little too coarse. So HSE06's response is corrected by two thirds of the change that r²SCAN shows from that mesh to a converged one, since HSE06's electronic permittivity changed by about that share in our tests. Uncorrected, the mean electronic permittivity is 4.54.", "The remaining notes are on the crystal's structure and ground state.", "The crystal's relaxation moved far from the starting structure."]}, "run_times": {"this_property": ["HSE06 single point (20 atoms, 18 k-points): 21 s on 16 vCPUs (AMD EPYC).", "HSE06 DFPT permittivity and Born charges with their ground state (20 atoms, 18 k-points): 11 min on 32 vCPUs (AMD EPYC).", "r²SCAN DFPT permittivity and Born charges with their ground state (20 atoms, 18 k-points): 85 s on 16 vCPUs (AMD EPYC).", "r²SCAN DFPT permittivity and Born charges with their ground state (20 atoms, 48 k-points, further k-points of its own for the field's response): 30 s on 16 vCPUs (AMD EPYC).", "Together these used 6.3 vCPU-hours."]}}